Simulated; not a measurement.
{"formula": "Cu2Zn6Al", "space_group": "C2/m", "property": "orbital make-up of the electronic states", "method": {"name": "r²SCAN, with Löwdin's projections of the states", "program": "our DFT code", "known_error": "In our tests on 61 crystals, our DFT code and VASP agreed within 0.05 eV on a centre and 1 point on a share nine times in ten, but another choice of orbitals often changes a share by 10 to 60% of itself, and typically moves a centre by 0.1 eV, or by 0.3 for an early metal's d and 0.7 for a metal's p."}, "notes": ["Our DFT code projects the states on free atoms' orbitals, made orthogonal by Löwdin's method, and our own script averages over energy, so counts and shares are approximate.", "A shell's centre is the mean energy of the middle 80% of its filled states, over all its element's atoms, and its marks are the means around their 10% and 90% points. Its count includes its share of the bonds, so a formally empty shell has one too.", "In our tests against measurement (in arXiv:1505.05245 and arXiv:2007.11150), r²SCAN put the d states of Zn and Cd 1.6 to 3.2 eV too high.", "Energies are from the Fermi level, and states are counted down to −12 eV, or −17 for Zn 3d and Al 3p. A shell may have gaps between its marks, so its centre is a mean and needn't be a level. Weight in a distant band can pull a mark far out, and the centre too.", "Densities of states are of both spins, and are converged to about 5%, except beside narrow peaks and in dips. Those at the Fermi level are averaged over about 0.1 eV, so beside a steep edge they take in its tail."], "caution": "Some of these results are doubtful; see the notes after them.", "values": {"filled_shells": {"Cu 3d": {"electrons_per_atom": 9.8, "centre_eV": -3.73, "lower_mark_eV": -4.7, "upper_mark_eV": -2.8}, "Zn 3d": {"electrons_per_atom": 10.0, "centre_eV": -8.06, "lower_mark_eV": -8.7, "upper_mark_eV": -7.5}, "Al 3p": {"electrons_per_atom": 3.1, "centre_eV": -4.5, "lower_mark_eV": -8.8, "upper_mark_eV": -1.0}}, "states_at_the_fermi_level_per_eV_per_atom": 0.27, "mean_states_per_eV_per_atom_in_ranges_from_the_fermi_level": {"−1.5 to 0 eV": 0.26, "−0.3 to 0 eV": 0.27, "0 to 0.3 eV": 0.28, "0 to 1.5 eV": 0.28}, "shares_at_the_fermi_level_percent": {"Al 3p": 11, "Cu 3d": 7, "Zn 3d": 2, "the rest": 79}, "states_at_the_fermi_level_per_eV_per_atom_of_its_element": {"Cu 3d": 0.088, "Zn 3d": 0.009, "Al 3p": 0.27}}, "structure": {"cell": {"a": 11.685, "b": 2.682, "c": 8.106, "beta": 106.32}, "sites": [["Cu", "4i", 0.3373, 0, 0.7843], ["Zn", "4i", 0.0063, 0, 0.3356], ["Zn", "4i", 0.3274, 0, 0.4393], ["Zn", "4i", 0.3287, 0, 0.1166], ["Al", "2a", 0, 0, 0]], "relaxed_in": "r²SCAN", "starting_structure": "a calculated one from the Alexandria database"}, "ground_state": {"method": "r²SCAN", "program": "our DFT code", "energy_above_hull_meV_per_atom": 72, "magnetic_order": "none"}, "notes_on_the_results": {"notes": ["Within 1.5 eV of the Fermi level the density of states, per eV and atom and averaged over about 0.1 eV, is highest (0.29) at +0.55 eV. Within 1.5 eV of the Fermi level it is lowest (0.23) at −1.05 eV.", "The rest of the states lies in shells that aren't named, such as most elements' outer s, or in no orbital, as between the atoms. At the Fermi level it is so large that the named shells are a poor description. Most metals' empty p shells aren't projected on, so their neighbours' counts and shares take in part of that weight."]}, "run_times": {"this_property": ["Our DFT code, r²SCAN single point with density of states (9 atoms, 980 k-points, 5,625-point k-mesh for the density of states): 45 s on 16 vCPUs (AMD EPYC)."]}}